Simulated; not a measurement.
{"formula": "CsTlCeBr6", "space_group": "P-31c", "property": "Bader charges", "method": {"name": "r²SCAN+rVV10, with Bader's analysis of the density", "program": "our DFT code", "known_error": "In our tests on over 100 crystals, our DFT code's and VASP's mean charges of an element differed by 0.01 e in the median, and by about 0.3 e at most, in perchlorates, where our DFT code's match a calculation with all the electrons."}, "notes": ["A Bader charge is not an oxidation state: in a salt it's usually smaller, and in an alloy it also counts how the atoms share the space.", "Our own script averages the atoms' charges, and gives any maximum of the density on a bond between two like atoms of a non-metal or metalloid to those atoms.", "The values leave out spin–orbit coupling.", "The remaining notes are on the crystal's structure and ground state.", "r²SCAN leaves the 4f electron of trivalent Ce at the Fermi level, which can make an insulator a metal. A partly filled 4f shell has several states in r²SCAN, and a calculation can end in one that is up to 0.1 eV per atom above the lowest.", "Without spin–orbit coupling, the gap in r²SCAN+rVV10 of a halide of Tl or Pb is typically about 10% too narrow.", "With spin–orbit coupling a gap in r²SCAN+rVV10 is usually too narrow, so it needn't be nearer the real one than the gap without."], "caution": "The crystal's structure or ground state is in some doubt; see the notes after the results.", "structure": {"cell": {"a": 8.153, "c": 13.304}, "sites": [["Cs", "2b", 0, 0, 0], ["Tl", "2c", "1/3", "2/3", 0.25], ["Ce", "2d", "2/3", "1/3", 0.25], ["Br", "12i", 0.043, 0.4007, 0.6286]], "relaxed_in": "r²SCAN+rVV10", "starting_structure": "a calculated one from the Alexandria database"}, "values": {"mean_charges_e": {"Cs": 0.87, "Tl": 0.72, "Ce": 2.05, "Br": -0.61}, "mean_basin_volumes_Å3": {"Cs": 39.8, "Tl": 33.3, "Ce": 18.8, "Br": 43.1}}, "ground_state": {"method": "r²SCAN+rVV10", "program": "our DFT code", "energy_above_hull_meV_per_atom": 74, "magnetic_order": "none"}, "notes_on_the_results": {"notes": ["The basins leave out 8% of the cell, where the density is under 0.001 electrons per bohr³.", "The remaining notes are on the crystal's structure and ground state.", "Its Ce comes out tetravalent, with no moment, which is doubtful in a compound without N, O, F or Cl: in our tests Ce was trivalent in all 30 such compounds that had a gap and a measured structure, though most of their formulas ask for that. So the real crystal, if it exists, may have moments on Ce, and then a narrower gap or none, whatever the method's usual error."]}, "run_times": {"this_property": ["Our DFT code, r²SCAN+rVV10 single point with Bader charges (18 atoms, 75 k-points): 40 s on 16 vCPUs (Intel Xeon)."]}}